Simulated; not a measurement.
{"formula": "BiSbF8", "space_group": "P2_1/m", "property": "one free layer's structure and bands, and the energy to peel it off the crystal", "method": {"name": "r²SCAN+rVV10, with HSE06 for the gap that is marked so", "program": "dft", "known_error": "In our tests its exfoliation energies lay within the wide scatter of measurements for three crystals and 35% under the one measurement for a fourth, the gaps of 11 monolayers were on average a fifth narrower than tunnelling spectra give on a substrate (which itself narrows them), and the ionisation energies of three dichalcogenides were within 0.15 eV of the usual values on a substrate, so that with the narrow gaps their affinities came out 0.4 to 0.6 eV too large, while wide-gap BN's ionisation energy was 1.5 eV too small. Those tests were all without HSE06."}, "notes": ["X lies along the layer's a, and Y along its b.", "The layer's other figures leave out spin–orbit coupling.", "The layer was relaxed with about 14 Å of vacuum between its images, keeping its symmetry, and wasn't tested for distortions or unstable vibrations. Its cell is converged to about 0.3% by its stress, with any steps made between relaxations in fixed cells.", "The space group and the ground state are the bulk crystal's, as are the sizes of the errors in the later notes, though their warnings about the method hold for the layer too.", "The remaining notes are on the crystal's structure and ground state.", "Without spin–orbit coupling, the gap in r²SCAN+rVV10 of a compound of Pb, Bi or Po can be far wider than the real one, as it is in PbTe and Bi₂Te₃.", "With spin–orbit coupling a gap in r²SCAN+rVV10 is usually too narrow, so it needn't be nearer the real one than the gap without."], "caution": "Some of these results are doubtful; see the notes after them.", "structure": {"free_layer": {"layer_group_in_its_standard_setting": "p2_1/m11", "cell": {"a": 6.673, "b": 6.953, "gamma": 90.0}, "columns": ["element", "x", "y", "height_Å"], "atoms": [["Bi", 0.25, 0.6009, -0.389], ["Bi", 0.75, 0.3991, 0.389], ["Sb", 0.75, 0.8833, -1.941], ["Sb", 0.25, 0.1167, 1.941], ["F", 0.75, 0.063, -3.307], ["F", 0.75, 0.6702, -3.059], ["F", 0.0334, 0.8715, -1.769], ["F", 0.4666, 0.8715, -1.769], ["F", 0.532, 0.4281, -1.179], ["F", 0.968, 0.4281, -1.179], ["F", 0.75, 0.0917, -0.663], ["F", 0.75, 0.7276, -0.322], ["F", 0.25, 0.2724, 0.322], ["F", 0.25, 0.9083, 0.663], ["F", 0.032, 0.5719, 1.179], ["F", 0.468, 0.5719, 1.179], ["F", 0.5334, 0.1285, 1.769], ["F", 0.9666, 0.1285, 1.769], ["F", 0.25, 0.3298, 3.059], ["F", 0.25, 0.937, 3.307]], "relaxed_in": "r²SCAN+rVV10"}, "bulk_crystal": {"cell": {"a": 6.265, "b": 6.631, "c": 7.128, "beta": 105.08}, "sites": [["Bi", "2e", 0.0764, 0.25, 0.4198], ["Sb", "2e", 0.6901, 0.25, 0.8118], ["F", "2e", 0.446, 0.25, 0.9137], ["F", "2e", 0.506, 0.25, 0.5545], ["F", "2e", 0.8831, 0.25, 0.068], ["F", "2e", 0.9546, 0.25, 0.7208], ["F", "4f", 0.1954, 0.5309, 0.6088], ["F", "4f", 0.2868, 0.0341, 0.1986]], "relaxed_in": "r²SCAN+rVV10", "starting_structure": "a guess, made by putting other elements into another crystal's structure, and relaxing or resizing it with learned potentials"}}, "values": {"exfoliation_energy_meV_per_Å2": 25.1, "exfoliation_energy_meV_per_atom": 59, "layer_band_gap_eV": 4.68, "layer_gap_is_direct": null, "layer_least_direct_gap_eV": 4.75, "layer_least_direct_gap_at": "Y", "layer_band_gap_hse06_eV": 5.58, "layer_band_gap_with_spin_orbit_eV": 4.38, "layer_ionisation_energy_eV": 9.73, "layer_electron_affinity_eV": 5.04, "layer_magnetic_order": "none", "layer_thickness_between_outermost_nuclei_Å": 6.61, "layer_strain_when_freed_percent": {"least": -2.5, "greatest": 0.6}, "layer_spacing_in_the_crystal_Å": 6.05, "shortest_contact_between_layers_Å": 2.61}, "ground_state": {"method": "r²SCAN+rVV10", "program": "dft", "energy_above_hull_meV_per_atom": 0, "magnetic_order": "none"}, "notes_on_the_results": {"notes": ["The layer's gap comes out indirect, with its valence top at Γ and its conduction bottom at Y, but by under 0.1 eV, too little for the method to settle.", "In HSE06, by the DFT code, at the same positions and without spin–orbit coupling, the layer's gap is 5.58 eV, direct or nearly so. The crystal's gap in HSE06 is 5.19 eV.", "In the DFT code's r²SCAN+rVV10, the layer's gap is 4.38 eV with spin–orbit coupling and 4.68 eV without.", "The shortest contact between the crystal's layers is Bi–F, which may be partly a chemical bond, unlike those in the van der Waals crystals of our tests.", "The remaining notes are on the crystal's structure and ground state.", "The crystal's relaxation began in space group P-1 with 20 atoms in the primitive cell, and ended within 0.03 Å of the higher symmetry of space group P2_1/m.", "An estimate puts this formula's other structure higher. It rests on a stored DFT result in the DFT code's r²SCAN+D4, shifted by a fit to the scale of the DFT code's r²SCAN+rVV10. Only the shift depends on a structure that a learned potential relaxed."]}, "run_times": {"this_property": ["r²SCAN+rVV10 single point, 10 runs (20 atoms): from 8 s (80 k-points) to 14 s (16 k-points, cell with vacuum) on 16 vCPUs (AMD EPYC), summing to 1.7 min.", "r²SCAN+rVV10 single point, 2 runs (20 atoms, cell with vacuum): 17 s (9 k-points) and 24 s (16 k-points) on 4 vCPUs (AMD EPYC).", "r²SCAN+rVV10 relaxation in a fixed cell, 5 runs (20 atoms, 16 k-points, cell with vacuum): from 16 s (6 steps) to 20 s (5 steps) on 16 vCPUs (AMD EPYC), summing to 89 s.", "r²SCAN+rVV10 single point with band energies, 4 runs (20 atoms, cell with vacuum): from 11 s (12 k-points, bands at 20 k-points) to 16 s (12 k-points, bands at 38 k-points) on 16 vCPUs (AMD EPYC), summing to 55 s.", "HSE06 single point with band energies (20 atoms, 9 k-points, bands at 2 k-points, cell with vacuum): 25 s on 32 vCPUs (AMD EPYC).", "HSE06 single point with band energies (20 atoms, 3×3×3 k-mesh, bands at 4 k-points): 31 s on 16 vCPUs (AMD EPYC).", "r²SCAN+rVV10+SOC single point with band energies, 2 runs (20 atoms, 9 k-points, cell with vacuum): 23 s (with a search for the band edges over many further k-points) and 25 s (bands at 13 k-points) on 16 vCPUs (AMD EPYC).", "Together these used 1.7 vCPU-hours."]}}